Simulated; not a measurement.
{"title": "HCl breaking the Si–O back bond of (*O)₃SiF, on α-cristobalite SiO₂(101) with 4.9 single silanols per nm²", "sort": "cleavage of a back bond", "process": "chemical etching, by neutral molecules or atoms in a vacuum, with no ions, light or solvent", "equation": "(*O)₃SiF + HCl(g) → (*O)₂SiClF + *OH", "notation": "A star marks an atom that is bound to the rest of the solid, a dot a dangling bond, and (g) one molecule or atom in the gas.", "surface": "α-cristobalite SiO₂(101) with 4.9 single silanols per nm². On the reacting Si atom, F took the place of OH.", "molecules": ["HCl, hydrogen chloride"], "series": [{"series": "A molecule breaks one of a surface atom's bonds (the proton's relay: none; the surface: α-cristobalite SiO₂(101) with 4.9 single silanols per nm²; the site: 1; the bond: to *O (a back bond); the atom's end groups: F; the atom's bonds to the solid: 3)", "what_changes": "the etchant", "here": "HCl"}, {"series": "A molecule breaks one of a surface atom's bonds (the etchant: HCl; the surface: α-cristobalite SiO₂(101) with 4.9 single silanols per nm²; the site: 1; the bond: to *O (a back bond); the atom's end groups: F; the atom's bonds to the solid: 3)", "what_changes": "the proton's relay", "here": "none"}, {"series": "A molecule breaks one of a surface atom's bonds (the etchant: HCl; the proton's relay: none; the surface: α-cristobalite SiO₂(101) with 4.9 single silanols per nm²; the site: 1; the bond: to *O (a back bond); the atom's bonds to the solid: 3)", "what_changes": "the atom's end groups", "here": "F"}, {"series": "A molecule breaks one of a surface atom's bonds (the etchant: HCl; the proton's relay: none; the surface: α-cristobalite SiO₂(101) with 4.9 single silanols per nm²; the site: 1; the bond: to *O (a back bond); the atom's end groups: F; the atom's bonds to the solid: 3)", "what_changes": "the reacting element", "here": "Si"}, {"series": "A molecule breaks one of a surface atom's bonds (the etchant: HCl; the proton's relay: none; the surface: α-cristobalite SiO₂(101) with 4.9 single silanols per nm²; the site: 1; the atom's end groups: F; the atom's bonds to the solid: 3; the kind of bond: one to the solid)", "what_changes": "the atom's replaced neighbours, and where an atom has unlike bonds the one that breaks", "here": "none, bond to *O (a back bond)"}, {"series": "A molecule breaks one of a surface atom's bonds (the etchant: HCl; the proton's relay: none; the atom's end groups: F; the atom's bonds to the solid: 3; the kind of bond: one to the solid)", "what_changes": "the surface and its site, and where an atom has unlike bonds the one that breaks", "here": "α-cristobalite SiO₂(101) with 4.9 single silanols per nm²; site 1; (*O)₃SiF; bond to *O (a back bond)"}, {"series": "A molecule breaks one of a surface atom's bonds (the etchant: HCl; the proton's relay: none; the surface: α-cristobalite SiO₂(101) with 4.9 single silanols per nm²; the site: 1; the atom's end groups at first: F; the kind of bond: one to the solid; the earlier steps' gas: HF)", "what_changes": "the number of earlier steps on that atom", "here": "0, (*O)₃SiF, bond to *O (a back bond)"}], "method": {"slab": "The slab was cut from the bulk crystal, with two sheets of tetrahedra. Its lowest layers are held at the bulk's places, and their cut bonds are capped with H. Its top was annealed with the learned potential PET-MAD-S 1.6, and r²SCAN+rVV10 then chose among several forms. For this record DFT relaxed all but the 40 held atoms of the slab's 111 (Si₃₂H₁₅O₆₃F), in a periodic cell of 12.86 by 12.86 Å at 99° (1.63 nm²) that is 22.5 Å high.", "dft": "Plane-wave PAW DFT, with a cutoff of 570 eV (around which the plane waves fade out), the Γ point alone, Gaussian smearing of 0.01 eV and a dipole correction. Each gas is one molecule in a box, at the same cutoff. Structures were converged on r²SCAN+rVV10's own forces, to 0.03 eV/Å unless a doubt says otherwise, by our optimiser, in which a learned potential only chooses the next point. Each energy is then a single point with a search for lower electronic states, magnetic ones included. The values in HSE06-D3(BJ), rev-vdW-DF2, RPBE and ωB97M-V are such single points on r²SCAN+rVV10's structures, and not those methods' own minima or saddles. RPBE has no dispersion term, so can put a state that dispersion binds, as it does a large adsorbed molecule, far too high.", "search": "Paths were searched with the potential PET-MAD (PET-MAD-S 1.6, learned from r²SCAN without spin), with D3(BJ) added. From 3 choices of reacting atoms it relaxed 161 poses with the bonds half made, tried to climb from 11 of them to saddles, and drove the bonds from 16 other starts, and found 20 paths, repeats included. 5 of the lowest paths were then tried in DFT. The record gives one that runs downhill from the gas if there is one, and otherwise the lowest, preferring those without side reactions. Each saddle has a negative curvature in DFT, and was followed down on both sides. A lower path, or another reaction altogether, may exist. Any barrier between the gas and the path's start wasn't searched for in DFT. Beside those counts, a second search from 40 new starts, with another learned potential, offered DFT two further paths. The path that is given came from it. The lowest product was also sought by a second search, from new starts.", "clusters": "A value “on a cluster” is the slab's in ωB97M-V, plus the named method's less ωB97M-V's on H6ClFO3Si2, which is cut from each structure around the reacting atoms, with H on its 5 cut bonds. A gas is its own cluster. Those runs are the DFT code's, all-electron and scalar-relativistic, with the functionals in x2c-TZVPPall with added diffuse functions, and with no counterpoise correction. CCSD(T) is on restricted Hartree–Fock orbitals, with a frozen core and frozen natural orbitals, in x2c-TZVPPall, and MP2 adds the step to x2c-QZVPPall with diffuse functions, without extrapolating. Whatever the cluster leaves out, such as most of a molecule's binding by dispersion, stays the hybrid's. As a test of the cut, the change from r²SCAN+rVV10 to ωB97M-V in the barrier differs by 0.05 eV between cluster and slab, or 3% of that value. The lowest product has a cluster of its own, around its reacting atoms and any other changed bonds, which is cut from the surface before the step too. No test of that cut is given.", "zero_point_terms": "They are harmonic, from the vibrations of 8 atoms at and around the reacting bonds, with all the others held.", "warnings": "The optimiser's points go through the program's interface for dynamics, which can warn of a trajectory's energy whenever the search jumps to an unrelated structure. A real change of electronic state at a given structure shows against its single point, and is then listed as a doubt."}, "known_errors": ["Where 17 saddles from the same search were set against experiments, mostly for small molecules on silicon and metals, r²SCAN+rVV10's energy from the gas was off by 0.38 eV on average (70% of their mean size), and too low in 16. Against seven measured activation energies of eliminations from silanes, halodisilanes and germanes in the gas, r²SCAN+rVV10 with zero-point terms was off by 0.18 eV on average (8%), and missed our mark on the changes between like reactions (0.28 eV off, or about 100% of their mean size). On those molecules ωB97M-V (7%) and CCSD(T) (5%) met our marks. The highest step of one atom's removal didn't predict the measured activation energies of eight whole etches of Si and SiO₂, and missed our mark. Three of those, all by halogens or their atoms, had a stage for which no path to a stable product was found, and the other five were off by 0.8 eV on average (about 80%).", "In a random 44 steps with a whole barrier, a harder search from another seed moved that by a mean 0.04 eV (3%), and lowered no highest saddle by over 0.05 eV, but in two it found only a barrier 0.3 or 0.5 eV (5 or 48%) higher. Of eight with a partial or stray path, it lowered one by 1.05 eV (75% of those barriers' mean). Of 11 with no barrier, it gave a saddle in one. ", "Energies are electronic ones, extrapolated to no smearing, with no zero-point, thermal or entropy terms and no spin–orbit coupling. They hold for this slab and coverage, and the slab's size wasn't varied for this case."], "reacting_bonds": {"mechanism_searched": "The reacting Si atom gains Cl, and the O atom from which it parts gains H.", "site_and_mechanism": "directly", "bonds_to_form": ["Si81–Cl112", "O85–H113"], "bonds_to_break": ["Cl112–H113", "Si81–O85"]}, "outcome": "One saddle was found on the path.", "values": [{"quantity": "barrier", "definition": "The energy of the saddle less that of the adsorbed complex. The path itself starts 0.27 eV above the latter, and no barrier between those two was calculated.", "eV": {"r²SCAN+rVV10": 1.57, "CCSD(T) on a cluster": 1.74, "HSE06-D3(BJ)": 1.58, "rev-vdW-DF2": 1.55, "RPBE": 1.62, "ωB97M-V": 1.6}, "agreement": "The slab's 4 methods with dispersion span 0.05 eV, or 3% of r²SCAN+rVV10's value.", "zero_point_term_to_add_eV": {"r²SCAN+rVV10": 0.04}}, {"quantity": "saddle's energy from the gas", "definition": "The energy of the saddle less that of the reactants apart. It's negative where the saddle lies below the gas's level.", "eV": {"r²SCAN+rVV10": 1.09, "CCSD(T) on a cluster": 1.31, "HSE06-D3(BJ)": 1.09, "rev-vdW-DF2": 1.09, "RPBE": 1.45, "ωB97M-V": 1.16}, "agreement": "The slab's 4 methods with dispersion agree on the sign, and span 0.07 eV, or 6% of r²SCAN+rVV10's value. RPBE, without dispersion, has the same sign as r²SCAN+rVV10.", "zero_point_term_to_add_eV": {"r²SCAN+rVV10": 0.09}}, {"quantity": "reverse barrier", "definition": "The energy of the saddle less that of the path's end.", "eV": {"r²SCAN+rVV10": 0.32, "CCSD(T) on a cluster": 0.4, "HSE06-D3(BJ)": 0.28, "rev-vdW-DF2": 0.22, "RPBE": 0.06, "ωB97M-V": 0.37}, "agreement": "The slab's 4 methods with dispersion span 0.15 eV, or 47% of r²SCAN+rVV10's value.", "zero_point_term_to_add_eV": {"r²SCAN+rVV10": -0.04}}, {"quantity": "adsorption energy", "definition": "The energy of the adsorbed complex less that of the reactants apart. It's negative where the gas binds, before it reacts. Only places near the reacting sites were searched.", "eV": {"CCSD(T) on a cluster": -0.43, "rev-vdW-DF2": -0.46, "RPBE": -0.17, "ωB97M-V": -0.43}, "zero_point_term_to_add_eV": {"r²SCAN+rVV10": 0.06}}, {"quantity": "reaction energy", "definition": "The energy of the path's end less that of the reactants apart. It's negative where the step releases energy. The product is the minimum in which this path ends, and may not be the lowest.", "eV": {"r²SCAN+rVV10": 0.76, "CCSD(T) on a cluster": 0.9, "HSE06-D3(BJ)": 0.8, "rev-vdW-DF2": 0.87, "RPBE": 1.39, "ωB97M-V": 0.79}, "agreement": "The slab's 4 methods with dispersion agree on the sign, and span 0.11 eV, or 14% of r²SCAN+rVV10's value. RPBE, without dispersion, has the same sign as r²SCAN+rVV10.", "zero_point_term_to_add_eV": {"r²SCAN+rVV10": 0.13}}, {"quantity": "reaction energy to the lowest product found", "definition": "The same equation's energy, to the lowest product of a separate search over sites and conformers, which a learned potential proposed and DFT relaxed. No path to that product was calculated. This case's series take this value. Its route or site: directly. In it O57 is bonded to H113 and Si53; Si81 is bonded to F111, O85, O78 and Cl112; Cl112 is bonded to Si81; H113 is bonded to O57.", "eV": {"r²SCAN+rVV10": 0.08, "CCSD(T) on a cluster": 0.21, "HSE06-D3(BJ)": 0.11, "rev-vdW-DF2": 0.13, "RPBE": 0.55, "ωB97M-V": 0.1}, "agreement": "The slab's 4 methods with dispersion agree on the sign, and span 0.05 eV. RPBE, without dispersion, has the same sign as r²SCAN+rVV10."}], "rate_constants": {"about": "log₁₀ of rates in s⁻¹ over one saddle at one site, by harmonic transition-state theory. Each takes its method's energies, and r²SCAN+rVV10's quantum vibrations of the atoms that the zero-point terms cover, with those under 50 cm⁻¹ raised to that. The spread is that of the methods with dispersion. It isn't the whole error, since tunnelling, other paths, anharmonic motion and the other atoms' entropy are left out. None is given where a barrier is too low for the theory, or from a molecule that the method binds by under 3kT. They haven't been checked against measurements, and aren't rates of growth or etching.", "tables": [{"of": "From the gas over the saddle. It's for a free site and an ideal gas at 1 Torr, and holds while adsorbed molecules mostly desorb again. None is given where they would mostly fill the site.", "rates": [{"celsius": 25, "log10_per_second": {"r²SCAN+rVV10": -17.5, "CCSD(T) on a cluster": -21.2, "HSE06-D3(BJ)": -17.5, "rev-vdW-DF2": -17.5, "RPBE": -23.6, "ωB97M-V": -18.8}, "spread_in_decades": 3.7}, {"celsius": 250, "log10_per_second": {"r²SCAN+rVV10": -9.0, "CCSD(T) on a cluster": -11.1, "HSE06-D3(BJ)": -9.1, "rev-vdW-DF2": -9.1, "RPBE": -12.5, "ωB97M-V": -9.8}, "spread_in_decades": 2.1}, {"celsius": 600, "log10_per_second": {"r²SCAN+rVV10": -4.5, "CCSD(T) on a cluster": -5.7, "HSE06-D3(BJ)": -4.5, "rev-vdW-DF2": -4.5, "RPBE": -6.5, "ωB97M-V": -4.9}, "spread_in_decades": 1.2}]}, {"of": "From the adsorbed complex over the saddle. The molecule can desorb instead, so this doesn't rank gases by how readily they react.", "rates": [{"celsius": 25, "log10_per_second": {"r²SCAN+rVV10": -15.2, "CCSD(T) on a cluster": -18.0, "HSE06-D3(BJ)": -15.4, "rev-vdW-DF2": -14.8, "RPBE": -15.9, "ωB97M-V": -15.7}, "spread_in_decades": 3.2}, {"celsius": 250, "log10_per_second": {"r²SCAN+rVV10": -3.6, "CCSD(T) on a cluster": -5.2, "HSE06-D3(BJ)": -3.7, "rev-vdW-DF2": -3.4, "RPBE": null, "ωB97M-V": -3.8}, "spread_in_decades": 1.8}, {"celsius": 600, "log10_per_second": {"r²SCAN+rVV10": 2.6, "CCSD(T) on a cluster": 1.6, "HSE06-D3(BJ)": 2.5, "rev-vdW-DF2": 2.7, "RPBE": null, "ωB97M-V": 2.4}, "spread_in_decades": 1.1}]}, {"of": "Backwards from the path's end over the saddle.", "rates": [{"celsius": 25, "log10_per_second": {"r²SCAN+rVV10": 7.5, "CCSD(T) on a cluster": 6.2, "HSE06-D3(BJ)": 8.2, "rev-vdW-DF2": 9.2, "RPBE": null, "ωB97M-V": 6.7}, "spread_in_decades": 3.0}, {"celsius": 250, "log10_per_second": {"r²SCAN+rVV10": 9.6, "CCSD(T) on a cluster": 8.8, "HSE06-D3(BJ)": 10.0, "rev-vdW-DF2": 10.6, "RPBE": null, "ωB97M-V": 9.1}, "spread_in_decades": 1.8}, {"celsius": 600, "log10_per_second": {"r²SCAN+rVV10": 10.6, "CCSD(T) on a cluster": 10.2, "HSE06-D3(BJ)": 10.9, "rev-vdW-DF2": 11.2, "RPBE": null, "ωB97M-V": 10.4}, "spread_in_decades": 1.0}]}]}, "states": {"about": "All of these are r²SCAN+rVV10's, unless a key names another method. An atom's number is its place in the cell, and a bonded neighbour is any atom within about 1.3 times the sum of the covalent radii, which at a saddle can be a mere contact. Energies count from the surface before the step, with any arriving gas far away. An imaginary wavenumber is from DFT's curvature along a direction that the optimiser's model gave, so its size is a lower limit. Stiff vibrations are the harmonic ones above 1300 cm⁻¹, of the atoms around the reacting bonds alone. A slab's gap and edges are those of the whole thin slab at its k-points, surface states and underside included, so they aren't the material's own. Where a molecule has no bound empty level, its LUMO is a state of its box. The dipole is the whole cell's, and is positive where its positive end is on top.", "in_order": [{"state": "the surface before the step", "is": "a minimum", "lengths_Å": {"Si81–O85": 1.61}, "bonded_neighbours_Å": {"Si81": "F111 1.57, O85 1.61, O57 1.61, O78 1.61", "O85": "Si81 1.61, Si61 1.62"}, "bader_charges_e": {"Si81": 3.37, "O85": -1.68}, "gap_eV": {"r²SCAN+rVV10": 6.7, "HSE06-D3(BJ)": 7.78}, "band_edges_from_the_vacuum_eV": {"r²SCAN+rVV10": {"highest_filled": -8.22, "lowest_empty": -1.52}, "HSE06-D3(BJ)": {"highest_filled": -9.14, "lowest_empty": -1.36}}, "dipole_e_Å": -0.06, "angles_deg": {"Si81–O85–Si61": 141}}, {"state": "the arriving gas", "is": "a molecule of HCl", "lengths_Å": {"Cl112–H113": 1.28}, "stiff_vibrations_per_cm": [2973], "bonded_neighbours_Å": {"Cl112": "H113 1.28", "H113": "Cl112 1.28"}, "bader_charges_e": {"Cl112": -0.29, "H113": 0.29}, "homo_lumo_gap_eV": {"r²SCAN+rVV10": 7.77, "HSE06-D3(BJ)": 8.29}}, {"state": "the adsorbed complex", "is": "a minimum off the path, the lowest that was found with the gas whole, which may lie at another site", "lengths_Å": {"Cl112–H113": 1.31, "H113–O97": 1.78, "Cl112–H102": 2.31}, "stiff_vibrations_per_cm": [2520], "bonded_neighbours_Å": {"O97": "H101 0.97, Si73 1.64", "H102": "O98 0.97", "Cl112": "H113 1.31", "H113": "Cl112 1.31"}, "bader_charges_e": {"O97": -1.44, "H102": 0.63, "Cl112": -0.41, "H113": 0.4, "sum over the atoms from the gas": -0.01}, "gap_eV": {"r²SCAN+rVV10": 6.61, "HSE06-D3(BJ)": 7.52}, "dipole_e_Å": -0.26}, {"state": "the path's start", "is": "a minimum", "energy_eV": -0.22, "lengths_Å": {"Si81–Cl112": 3.78, "O85–H113": 2.21, "Cl112–H113": 1.29, "Si81–O85": 1.62}}, {"state": "the saddle", "is": "a saddle", "energy_eV": 1.09, "lengths_Å": {"Si81–Cl112": 2.41, "O85–H113": 1.02, "Cl112–H113": 1.88, "Si81–O85": 1.79}, "angles_deg": {"H113–Cl112–Si81": 59, "O85–Si81–Cl112": 76, "Cl112–H113–O85": 127, "Si81–O85–H113": 98}, "imaginary_wavenumber_per_cm": 74, "stiff_vibrations_per_cm": [2785], "bonded_neighbours_Å": {"Si81": "F111 1.59, O78 1.60, O57 1.65, O85 1.79, Cl112 2.41", "O85": "H113 1.02, Si61 1.70, Si81 1.79", "Cl112": "Si81 2.41", "H113": "O85 1.02"}, "bader_charges_e": {"Si81": 3.32, "O85": -1.55, "Cl112": -0.73, "H113": 0.64, "sum over the atoms from the gas": -0.09}, "gap_eV": {"r²SCAN+rVV10": 5.78, "HSE06-D3(BJ)": 6.66}, "dipole_e_Å": -0.32}, {"state": "the path's end", "is": "a minimum", "energy_eV": 0.76, "lengths_Å": {"Si81–Cl112": 2.06, "O85–H113": 0.96, "Cl112–H113": 2.31, "Si81–O85": 2.47}, "stiff_vibrations_per_cm": [3789], "bonded_neighbours_Å": {"Si81": "F111 1.60, O57 1.61, O78 1.62, Cl112 2.06", "O85": "H113 0.96, Si61 1.63", "Cl112": "Si81 2.06", "H113": "O85 0.96"}, "bader_charges_e": {"Si81": 3.29, "O85": -1.45, "Cl112": -0.77, "H113": 0.62, "sum over the atoms from the gas": -0.15}, "gap_eV": {"r²SCAN+rVV10": 6.6, "HSE06-D3(BJ)": 7.67}, "dipole_e_Å": -0.01}]}, "structures": {"about": "Positions in Å of the reacting groups and the atoms that hold them, with the vacuum along +z. The minima and saddles are r²SCAN+rVV10's. The slab is periodic in its plane, so two bonded atoms may be printed a cell apart.", "the path's start": "O57 5.31 11.20 11.64; Si61 7.39 14.10 11.87; O78 3.71 13.12 12.42; Si81 5.08 12.33 12.75; O85 6.30 13.39 12.85; F111 4.95 11.68 14.17; Cl112 4.58 15.04 15.35; H113 5.40 14.61 14.46", "the saddle": "O57 5.48 11.41 11.63; Si61 7.46 14.10 11.82; O78 3.68 13.04 12.40; Si81 4.97 12.27 12.95; O85 6.39 13.36 12.91; F111 4.73 11.02 13.91; Cl112 4.77 13.56 14.98; H113 6.20 13.85 13.78", "the path's end": "O57 5.45 11.26 11.74; Si61 7.45 14.21 11.81; O78 3.65 13.03 12.51; Si81 4.64 11.85 13.00; O85 6.32 13.65 12.83; F111 3.67 10.64 13.40; Cl112 5.41 12.06 14.89; H113 6.50 13.76 13.76"}, "run_times": ["r²SCAN+rVV10 relaxation, with the learned potential PET-MAD choosing the steps, 11 runs (111 to 113 atoms): 30 to 61 s each on 16 vCPUs (AMD EPYC).", "r²SCAN+rVV10 single point, with a search for lower electronic states, 14 runs (111 to 113 atoms): 40 to 169 s each on 16 vCPUs (AMD EPYC, Intel Xeon).", "search for the lowest product with the learned potential PET-MAD and D3(BJ) (113 atoms): 644 s on 16 vCPUs (AMD EPYC).", "search for the step's paths with the learned potential PET-MAD and D3(BJ) (113 atoms): 2,393 s on 16 vCPUs (AMD EPYC).", "starts for a second search with the learned potential PET-MAD and D3(BJ) (113 atoms): 534 s on 8 vCPUs (AMD EPYC).", "searches for saddles and their ends with a learned potential, and not DFT (113 atoms): 36 s on one shared H100.", "single points on a second search's paths with the learned potential PET-MAD and D3(BJ) (113 atoms): 264 s on 4 vCPUs (AMD EPYC).", "r²SCAN+rVV10 relaxation of a molecule in the DFT code, with the learned potential PET-MAD choosing the steps (2 atoms): 14 s on 8 vCPUs (AMD EPYC).", "r²SCAN+rVV10 single point of a molecule in the DFT code, with a search for lower electronic states (2 atoms): 14 s on 8 vCPUs (AMD EPYC).", "r²SCAN+rVV10 search for saddles and their ends in the DFT code, with the learned potential PET-MAD choosing the steps (113 atoms): 624 s on 16 vCPUs (AMD EPYC).", "first guesses at the step's saddles with the learned potential PET-MAD and D3(BJ) (113 atoms): 304 s on 16 vCPUs (Intel Xeon).", "relaxations with a learned potential, and not DFT (113 atoms): 43 s on one shared H100.", "checks of the proposed structures with the learned potential PET-MAD and D3(BJ) (113 atoms): 44 s on 8 vCPUs (AMD EPYC).", "rev-vdW-DF2 single point, with a search for lower electronic states, 2 runs (111 to 113 atoms): 31 to 38 s each on 16 vCPUs (AMD EPYC).", "RPBE single point, with a search for lower electronic states, 2 runs (111 to 113 atoms): 20 to 22 s each on 16 vCPUs (AMD EPYC).", "HSE06-D3(BJ) single point, with a search for lower electronic states, 2 runs (111 to 113 atoms): 13 to 16 s each on one H200.", "ωB97M-V single point, with a search for lower electronic states, 2 runs (111 to 113 atoms): 22 to 25 s each on one H200.", "rev-vdW-DF2 single point of a molecule in the DFT code, with a search for lower electronic states (2 atoms): 11 s on 8 vCPUs (AMD EPYC).", "RPBE single point of a molecule in the DFT code, with a search for lower electronic states (2 atoms): 6 s on 8 vCPUs (AMD EPYC).", "HSE06-D3(BJ) single point of a molecule in the DFT code, with a search for lower electronic states (2 atoms): 11 s on 8 vCPUs (AMD EPYC).", "ωB97M-V single point of a molecule in the DFT code, with a search for lower electronic states (2 atoms): 27 s on 8 vCPUs (AMD EPYC).", "rev-vdW-DF2 single points on 3 structures in the DFT code, with a search for lower electronic states (113 atoms): 87 s on 16 vCPUs (AMD EPYC).", "RPBE single points on 3 structures in the DFT code, with a search for lower electronic states (113 atoms): 61 s on 16 vCPUs (AMD EPYC).", "HSE06-D3(BJ) single points on 3 structures in the DFT code, with a search for lower electronic states (113 atoms): 45 s on one H200.", "ωB97M-V single points on 3 structures in the DFT code, with a search for lower electronic states (113 atoms): 95 s on one H200.", "r²SCAN+rVV10 force constants by finite differences in the DFT code, 4 runs (111 to 113 atoms): 231 to 326 s each on 16 vCPUs (AMD EPYC).", "r²SCAN+rVV10 force constants by finite differences in the DFT code (2 atoms): 23 s on 8 vCPUs (AMD EPYC).", "single points of a molecule or a capped cluster in HSE06-D3(BJ), ωB97M-V, r²SCAN+rVV10, in a triple-zeta basis, in the DFT code, 7 runs (2 to 13 atoms): 3 to 15 s each on 8 vCPUs (AMD EPYC, AMD EPYC 9755, Intel Xeon).", "CCSD(T) of a molecule or a capped cluster in a triple-zeta basis, with MP2 in a quadruple-zeta one, in the DFT code, 6 runs (11 to 13 atoms): 15 to 37 s each on 16 vCPUs (AMD EPYC, AMD EPYC 9755).", "CCSD(T) of a molecule or a capped cluster in a triple-zeta basis, with MP2 in a quadruple-zeta one, in the DFT code (2 atoms): 3 s on 8 vCPUs (AMD EPYC)."]}